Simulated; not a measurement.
{"formula": "CdAl4Sb4S", "space_group": "R3m", "property": "point defect", "of": {"defect": "Al on Cd's site"}, "method": {"name": "HSE06 supercell at one k-point, with the atoms held where r²SCAN+rVV10 left them after a search in PBEsol, and corrected for its size", "program": "VASP 6.6.1, with our DFT code for the band gap and the permittivities, and pydefect 0.10.1 for the correction"}, "notes": ["Charges from +1 to −1 were calculated, in a supercell of 70 atoms whose images lie 11.4 Å apart. There, at one mean-value k-point, away from Γ, VASP relaxed eleven defect structures with PBEsol, and then, with r²SCAN+rVV10, the best at each charge that the defect held. A relaxation stops, often at its first step in the second functional, once it is predicted to gain under 4 meV more in the first or 8 meV in the second, and that gain is counted. One that runs out of steps may have up to 50 meV left. The size correction (after Kumagai and Oba) uses a static permittivity of 11.3.", "Only the nearest neighbours are listed, so longer bonds may be left out.", "A shallow level's depth isn't the hybrid's own, since the model takes its mass and permittivity from the study in r²SCAN.", "The remaining notes are on the crystal's structure and ground state.", "Without spin–orbit coupling, a narrow gap in r²SCAN+rVV10 of a compound of Sb, Te, Hg or Tl can be too wide as well as too narrow.", "With spin–orbit coupling a gap in r²SCAN+rVV10 is usually too narrow, so it needn't be nearer the real one than the gap without."], "caution": "Some of these results are doubtful; see the notes after them.", "structure": {"cell": {"a": 4.325, "c": 52.529}, "sites": [["Cd", "3a", 0, 0, 0], ["Al", "3a", 0, 0, 0.1961], ["Al", "3a", 0, 0, 0.3936], ["Al", "3a", 0, 0, 0.5973], ["Al", "3a", 0, 0, 0.7948], ["Sb", "3a", 0, 0, 0.1452], ["Sb", "3a", 0, 0, 0.5465], ["Sb", "3a", 0, 0, 0.744], ["Sb", "3a", 0, 0, 0.9475], ["S", "3a", 0, 0, 0.3504]], "relaxed_in": "r²SCAN+rVV10", "starting_structure": "a calculated one, made by putting other elements into a structure from the Materials Project or the Crystallography Open Database and relaxing it with the learned potential PET-OMat"}, "values": {"host_band_gap_eV": 1.34, "stable_charges": [1, 0], "transition_levels": [{"charges": "+1/0", "above_valence_band_eV": 1.32, "below_conduction_band_eV": 0.02, "kind": "shallow donor"}]}, "ground_state": {"method": "r²SCAN+rVV10", "program": "our DFT code", "energy_above_hull_meV_per_atom": 16, "magnetic_order": "none"}, "notes_on_the_results": {"notes": ["VASP then ran HSE06 on three of the defect's structures and on the perfect cell, with the atoms held. Those are the states that were stable in r²SCAN or might become so, and the hybrid hasn't tested any other charge. The valence-band top is the perfect cell's highest level, moved by r²SCAN's step from its k-point to the true top, and the gap of 1.3 eV is HSE06's by our DFT code. These values leave out spin–orbit coupling, which narrows the ground state's gap by 0.20 eV.", "As the Fermi level rises through the gap, the defect's charge goes from +1 to 0. (+1/0) is shallow: no deeper state of its electron was found, and a hydrogen-like model with a calculated band mass of 0.2 free-electron masses binds it by roughly 0.022 eV. No negative state was found to be stable in the gap (though the crossing (+1/−1) lies only 0.23 eV inside the conduction band).", "Counting from the valence-band top, the study from r²SCAN+rVV10's energies, in the same gap, has (+1/0) shallow, about 0.022 eV from the conduction-band bottom by a hydrogen-like model.", "At a charge of +1, it has 3 S at 2.37 Å and 1 Sb at 2.70 Å, where Cd had 3 S at 2.65 Å and 1 Sb at 2.76 Å.", "In HSE06 some of the charge is in a band at a charge of 0, so that state is left out.", "These further numbers aren't settled. A state at a charge of 0 isn't counted, since some of the charge is in a band. If it is counted, then by HSE06's own states, at +1, 0 and −1, (+1/0) lies 0.32 eV inside the conduction band. The energy of so spread an electron depends on the cell. At its one k-point, the perfect crystal's lowest empty level lies 0.64 eV above the conduction-band bottom, and the electron gains up to 0.07 eV by exchange with itself."], "on_the_method": {"known_error": "This sort of defect wasn't checked systematically, but donors' levels deeper than 0.1 eV were 0.3 eV from measured ones on average, and anion vacancies' 0.5 eV."}}, "run_times": {"this_property": ["Our DFT code, r²SCAN single point, 2 runs (10 atoms): 10 s (49 k-points) and 15 s (169 k-points) on 4 vCPUs (AMD EPYC).", "Our DFT code, r²SCAN single point with band energies, 2 runs (10 atoms, 49 k-points): 8 s (bands at 3 k-points) and 13 s (bands at 28 k-points) on 4 vCPUs (AMD EPYC).", "Our DFT code, HSE06 single point (10 atoms, 64 k-points): 55 s on 16 vCPUs (Intel Xeon).", "Our DFT code, r²SCAN single point with band energies (10 atoms, 100 k-points, bands at 4 k-points): 16 s on 4 vCPUs (Intel Xeon Platinum 8124M).", "Our DFT code, r²SCAN DFPT Γ-point phonons, permittivity and Born charges with their ground state (10 atoms, 100 k-points, 200-point k-mesh for the density and further k-points of its own for the field's response): 5.7 min on 4 vCPUs (Intel Xeon 6975P-C).", "pydefect, finite-size charge corrections, 18 runs: 2 to 4 s each on 4 vCPUs, summing to 54 s.", "Its runs, timed or not, include those on the perfect crystal, and the semilocal search for the defect's structures."]}}